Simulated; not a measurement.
{"formula": "AgInS2", "space_group": "I-42d", "property": "point defect", "of": {"defect": "Ag vacancy"}, "method": {"name": "HSE06 supercell at one k-point, with the atoms relaxed from where r²SCAN left them after a search in PBEsol, and corrected for its size, with r²SCAN's changes of energy in a larger supercell of 96 atoms", "program": "VASP 6.6.1, with our DFT code for the band gap and the permittivities, and pydefect 0.10.1 for the correction", "known_error": "This sort of defect wasn't checked systematically, but donors' levels deeper than 0.1 eV were 0.3 eV from measured ones on average, and anion vacancies' 0.5 eV; those tests had no larger supercell and no relaxation in the hybrid."}, "notes": ["Charges from +1 to −1 were calculated, in a supercell of 48 atoms whose images lie 10.9 Å apart. There, at one mean-value k-point, away from Γ, VASP relaxed eight defect structures with PBEsol, and then, with r²SCAN, the best at each charge that the defect held. A relaxation stops, often at its first step in the second functional, once it is predicted to gain under 4 meV more in the first or 8 meV in the second, and that gain is counted. One that runs out of steps may have up to 50 meV left. The size correction (after Kumagai and Oba) uses a static permittivity of 9.5 to 10.1 by axis.", "Only the nearest neighbours are listed, so longer bonds may be left out.", "A shallow level's depth isn't the hybrid's own, since the model takes its mass and permittivity from the study in r²SCAN.", "The remaining notes are on the crystal's structure and ground state.", "r²SCAN puts Cu's and Ag's filled d levels too high, so such a compound's gap is typically 0.6 to 1.1 eV too narrow, and can close."], "caution": "Some of these results are doubtful; see the notes after them.", "values": {"host_band_gap_eV": 1.53, "stable_charges": [0, -1], "transition_levels": [{"charges": "0/-1", "above_valence_band_eV": 0.08, "below_conduction_band_eV": 1.45, "kind": "shallow acceptor"}]}, "structure": {"cell": {"a": 5.897, "c": 11.328}, "sites": [["Ag", "4a", 0, 0, 0], ["In", "4b", 0, 0, 0.5], ["S", "8d", 0.2618, 0.25, 0.125]], "relaxed_in": "r²SCAN", "starting_structure": "a measured one from the Crystallography Open Database"}, "ground_state": {"method": "r²SCAN", "program": "our DFT code", "energy_above_hull_meV_per_atom": 0, "magnetic_order": "none"}, "notes_on_the_results": {"notes": ["VASP then relaxed the perfect cell and three of the defect's structures in HSE06, on the same lattice. The perfect cell's atoms moved by up to 0.02 Å, which gained 0.03 eV, and the defect's structures were given the same moves beforehand. The valence-band top is the perfect cell's highest level, moved by r²SCAN's step from its k-point to the true top. The gap of 1.53 eV is HSE06's by our DFT code on r²SCAN's structure, plus the 0.06 eV by which relaxing widened it at the cell's k-point.", "With r²SCAN, VASP also relaxed the states that are stable or nearly so in a larger supercell, of 96 atoms whose images lie 13.7 Å apart, and corrected them likewise. That changed their energies by +0.07 eV at +1 and −0.01 eV at −1. HSE06 wasn't run in that cell, and its energies at those charges are given the same changes.", "As the Fermi level rises through the gap, the defect's charge goes from 0 to −1. (0/−1) is shallow: no deeper state of its hole was found, and a hydrogen-like model with a calculated band mass of 0.54 free-electron masses binds it by roughly 0.078 eV. No positive state was found to be stable in the gap (though +1 misses by only 0.08 eV).", "Counting from the valence-band top, the study from r²SCAN's energies, in HSE06's gap of 1.47 eV on r²SCAN's structure, has (0/−1) shallow, about 0.078 eV from the valence-band top by a hydrogen-like model.", "At a charge of −1, its 4 nearest S (at first 2.57 Å away) move about 0.15 Å inwards.", "At a charge of +1 it can rearrange, but the best such structure that was found misses being stable by 0.08 eV where it comes nearest: one S atom nearby moves 1.2 Å, and then has 1 S at 2.07 Å, while one other S atom moves 0.9 Å.", "In HSE06 some of the charge is in a band at a charge of 0, so that state is left out.", "The defect's own relaxation in HSE06 gained 0.04 eV at +1 and 0.01 eV at −1.", "These further numbers aren't settled. A state at a charge of 0 isn't counted, since some of the charge is in a band. If it is counted, then by HSE06's own states, at +1, 0 and −1, (0/−1) lies 0.05 eV above the valence-band top. The energy of so spread a hole depends on the cell. At its one k-point, the perfect crystal's highest filled level lies 0.20 eV below the valence-band top, and the hole gains up to 0.11 eV by exchange with itself."]}, "run_times": {"this_property": ["Our DFT code, r²SCAN single point (8 atoms, 75 k-points): 8 s on 4 vCPUs (Intel Xeon).", "Our DFT code, HSE06 single point with band energies (8 atoms, 75 k-points, bands at 2 k-points): 42 s on 16 vCPUs (AMD EPYC).", "Our DFT code, r²SCAN single point with band energies (8 atoms, 5×5×5 k-mesh, bands at 4 k-points): 10 s on 4 vCPUs (AMD EPYC).", "Our DFT code, r²SCAN DFPT Γ-point phonons, permittivity and Born charges with their ground state (8 atoms, 147 k-points, further k-points of its own for the field's response): 46 s on 16 vCPUs (Intel Xeon).", "pydefect, finite-size charge corrections, 12 runs: 1 to 3 s each on 4 vCPUs, summing to 25 s.", "Its runs, timed or not, include those on the perfect crystal, and the semilocal search for the defect's structures."]}}